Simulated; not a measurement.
{"film": "amorphous Ga–Zn oxide (Ga:Zn = 5:1)", "defect": "one added H", "series": "Added H atoms in amorphous Ga–Zn oxide (Ga:Zn = 5:1), from site to site", "method": "Plane-wave PAW DFT in our DFT code, at the one k-point (¼, ¼, ¼) and at the film's own fixed lattice. r²SCAN found the structures, with the middle of a smooth cutoff at 330 eV in the searches and then at 540 eV. HSE06, DD-PBE0 and HISS are single points at those structures, at 510 eV. DD-PBE0 has 1/ε∞ = 0.309 of exact exchange, by the film's calculated ε∞, and HISS is a double range-separated hybrid. An even number of electrons was relaxed without spin, and then tested for a lower magnetic state in r²SCAN, but in the hybrids only at saddles with a narrow gap. \"HSE06, relaxed\" is no single point, but has each structure converged again in HSE06. At each charge DFT relaxed starting structures about the site, and for a full shell that stayed there a learned potential proposed more. The lowest form at the site was taken, which needn't be the lowest in the cell. Where hops were searched, it then settled, step by step, into any lower minimum that it reaches with its electrons kept, either over less than 0.2 eV or, if that minimum is no hop away, by a way no higher than its lowest hop. Values are for the settled form unless they say otherwise. H was searched throughout one sphere, of radius 3.5 Å about an O, so its forms lie at different places. At +1 it's a hydroxyl. At −1 it was searched as H⁻ on metal, and separately as a hydroxyl beside two electrons that metals trap within 4.2 Å of the H, and a level takes the lower of those in each method unless it says otherwise. That second search mostly began by drawing two metals together as the O between them made way. It had no learned potential, hops or settling, so how fast its form arises is unknown, and charge 0 wasn't started from it. A hop moves an O or H by over 1.5 Å to another site, or changes what an H is bonded to. It keeps any trapped electrons at every minimum and saddle on its way, and in r²SCAN has a barrier back of at least 0.15 eV. Its barrier is r²SCAN's highest saddle over the start, with no zero-point energy or correction for images. Where it has several, those within 0.1 eV of that one were tested too, and some lower ones, as where its prefactor is large. Its rate adds the waiting time over any of them that lengthens the wait by a quarter or more in some method. An untested one may still be the slowest. A rate is along that one way, and counts no time in any minimum but the start. A hop's end may fall further. A single hop may be undone, so these aren't the activation energies of diffusion. Climbing-image nudged elastic bands (NEBs) ran towards the likeliest neighbouring minima. A saddle was sought at each hump, and any that converged was relaxed down both sides, until saddles, or NEBs with no hump, joined the two ends, or a few rounds had run. The lowest hops found are given, with each sort of end in turn. Rates are from harmonic transition-state theory with quantum modes and no thermal expansion, times Skodje and Truhlar's tunnelling factor for a parabolic barrier. A prefactor is one saddle's rate divided by exp(−barrier/kT), so it includes the zero-point energy, which the barrier leaves out. Every method's rate has r²SCAN's prefactor, in which any other mode within 15 cm⁻¹ of zero counts as 15. The modes are the whole cell's, at the lower cutoff. Structures and charges are r²SCAN's. In, Ga and Zn count as bonded to O within 2.65, 2.35 and 2.5 Å, and to H within 2.45, 2.2 and 2.25. A bond to O is broken or made if it passes that by 0.15 Å on both sides. Coordinates are in Å from the O, the vacant site, the H or the middle of two H.", "film's_making": "The film is modelled by 8 cubic, periodic and stoichiometric cells of 174 atoms, with no surface and no hydrogen of their own. A learned potential cooled each from a melt, at 10 K/ps from 1,900 to 700 K, at no pressure. r²SCAN relaxed the cells to zero pressure, though a cube keeps a shear stress of about 1 GPa, and aged them: it put a vacancy (neutral, and +2) or a proton at each O, or a hydride beside each metal atom, relaxed, undid that and relaxed again, and kept any form that was over 0.04 eV lower with no O–O or metal–metal bond. A wider search can still find lower ones. A sputtered or ALD film isn't made so, and its structure may differ.", "known_errors": "At 34 sites r²SCAN's search was repeated with twice the effort and another seed. Of their 50 lowest barriers, 37 stayed within 0.05 eV. The rest moved by a median of 24%, and three several-fold, mostly as the defect began in another form. At the full cutoff and with opposite finite differences, 12 hops' r²SCAN prefactors moved by 0.08 of a decade (root mean square; 20%), but the harmonic approximation itself wasn't tested. Converged again in cells eight times as large, in r²SCAN at the lower cutoff, 61 barriers moved by 0.10 eV (root mean square; 12% of their mean), and most where the defect rearranges the film widely. Nine more had saddles whose filled level lay over r²SCAN's conduction edge or within 0.3 eV of it, and at least four of those ionised. Even with their electrons kept at the defect, the nine fell by 25% on average (17% in HSE06 at those structures), and two by over 75%. At the same structures, 31 r²SCAN barriers differed in VASP by 0.05 eV (root mean square; 6%). Against the RPA at the same structures, 36 barriers of defects with H were on average 12% lower in r²SCAN, and 7 to 8% in HSE06 and DD-PBE0, while HISS's scattered by 12%. For 24 of bare vacancies, the root mean square difference was 5% in HSE06 and DD-PBE0, 10% in r²SCAN and 14% in HISS. ", "lab_check": "We found no measurement of single hops in a film, or of H⁻'s, so only H⁺'s long-range diffusion was tested. For H⁺ in crystalline In₂O₃, HSE06's diffusivity at 450 °C was 6 times the measured one, within our bar of 30 times, but its activation energy was 44% (0.21 eV) too high, which misses our bar of 25%. In amorphous InGaZnO₄, HSE06's diffusivity (a geometric mean of eight cells) was off from four measured ones by a factor of 12 (from the logarithms' root mean square), within the bar of 30, being about 12 times too low at 100 °C and 19 times too high at 400. Its activation energy was 54% (0.44 eV) over the slope through those four, which misses the bar of 25%, and the other methods' were 46 to 68% over. The search was widened after the first comparison, in which HSE06 had a factor of 14 and 61%. The four are from one study, by way of a later paper's figure, of films rich in H whose ratio we took to be 1:1:1, and don't lie on one line: deuterium's slope up to 200 °C is 0.89 eV, and H's from 300 °C is 1.29. In crystalline ZnO, where we set no bar as measured slopes disagree, HSE06's diffusivity at 300 °C was about 85 times two measured ones, which traps may lower. Models of films' anneals and transistors' drift that were built on like calculations have missed their tests against measurements.", "cell": {"atoms": "Ga60 Zn12 O102", "side_Å": 12.89, "film's_density_g/cm³": 5.2}, "site": "cell 2, site 108, an O that was chosen at random, apart from its cell's others", "charges": [{"charge": "+1", "start": {"hydrogen_is": "a hydroxyl", "hydrogen": [{"nearest_O_Å": 1.044, "next_O_Å": 1.41, "between_those_O_Å": 2.46, "nearest_O's_metals": "Ga at 1.84 Å (4 O), Ga at 1.89 Å (5 O)", "Bader_charge_e": 0.64}]}, "search": "19 relaxations at neighbouring places, 28 NEBs and 33 saddles", "hops": [{"hop": "the proton moves to another O", "saddles_on_the_way": 1, "H_moves_Å": [2.51], "film's_change": {"furthest_move": "Zn by 1.04 Å", "move_over_0.5_Å": "1 Zn and 1 O", "bonds_broken": "2 Ga–O and 1 Zn–O", "bonds_made": "2 Ga–O and 2 Zn–O"}, "saddle": {"its_unstable_mode_moves_most": "H", "hydrogen": [{"nearest_O_Å": 0.969, "next_O_Å": 2.12, "between_those_O_Å": 2.74, "nearest_O's_metals": "Ga at 1.84 Å (4 O), Zn at 2.01 Å (5 O)", "Bader_charge_e": 0.58}], "atoms_within_3.5_Å_of_the_moving_H_xyz": "H 0.00 0.00 0.00; O 0.16 -0.17 -0.94; O 1.32 -0.77 1.47; O -1.63 0.94 1.13; Zn 1.92 -1.00 -0.45; Ga -0.43 2.27 0.35; Ga -2.31 -0.60 0.38; Ga -0.98 0.64 -2.13; O 1.31 1.91 0.79; O -1.20 -1.93 1.02; O -0.93 2.32 -1.44; O -2.50 -0.26 -1.46; Ga 0.13 -1.80 2.41; O 0.84 -2.73 -1.27; Ga 2.04 0.69 2.32; Ga -0.52 -3.22 -0.14; O 2.88 -0.16 -1.93", "imaginary_wavenumber_cm⁻¹": 35}, "end": {"hydrogen_is": "a hydroxyl", "hydrogen": [{"nearest_O_Å": 0.976, "next_O_Å": 1.87, "between_those_O_Å": 2.59, "nearest_O's_metals": "Ga at 1.83 Å (4 O), Zn at 2.06 Å (5 O)", "Bader_charge_e": 0.6}]}, "end_over_the_start_eV": {"r²SCAN": 0.46, "HSE06": 0.53, "DD-PBE0": 0.56, "HISS": 0.59, "HSE06, relaxed": 0.53}, "barrier_eV": {"r²SCAN": 0.77, "HSE06": 0.85, "DD-PBE0": 0.88, "HISS": 0.92, "HSE06, relaxed": 0.86}, "barrier's_range_across_methods": {"eV": 0.15, "percent_of_their_mean": 18}, "repeats": [{"method": "Exact exchange with RPA correlation in our DFT code, on r²SCAN's orbitals, with a screening cutoff of 200 eV and at the same k-point and structures. The program warns of so coarse a mesh, but in one InGaZnO₄ cell a 2×2×2 one moved a level and two barriers by under 0.01 eV (about 1% of a barrier).", "barrier_eV": 0.77}], "zero-point_change_eV": -0.04, "rates": {"100 °C": {"prefactor_THz": 9.2, "log10_of_the_rate_per_second": {"r²SCAN": 2.6, "HSE06": 1.5, "DD-PBE0": 1.1, "HISS": 0.5, "HSE06, relaxed": 1.4}, "range_in_decades": 2.0, "H's_rate_over_D's": 0.7}, "250 °C": {"prefactor_THz": 9.6, "log10_of_the_rate_per_second": {"r²SCAN": 5.6, "HSE06": 4.8, "DD-PBE0": 4.5, "HISS": 4.1, "HSE06, relaxed": 4.7}, "range_in_decades": 1.4, "H's_rate_over_D's": 0.8}, "400 °C": {"prefactor_THz": 11.0, "log10_of_the_rate_per_second": {"r²SCAN": 7.3, "HSE06": 6.7, "DD-PBE0": 6.4, "HISS": 6.1, "HSE06, relaxed": 6.6}, "range_in_decades": 1.1, "H's_rate_over_D's": 0.8}}}, {"hop": "the proton moves to another O", "saddles_on_the_way": 3, "at_the_highest": "H turns on its O", "H_moves_Å": [3.59], "film's_change": {"furthest_move": "Zn by 0.95 Å", "move_over_0.5_Å": "2 Zn, 4 O and 2 Ga", "bonds_broken": "4 Ga–O and 3 Zn–O", "bonds_made": "5 Ga–O and 2 Zn–O"}, "saddle": {"its_unstable_mode_moves_most": "H", "hydrogen": [{"nearest_O_Å": 0.962, "next_O_Å": 2.38, "between_those_O_Å": 2.93, "nearest_O's_metals": "Ga at 1.87 Å (4 O), Ga at 1.91 Å (5 O)", "Bader_charge_e": 0.58}], "atoms_within_3.5_Å_of_the_moving_H_xyz": "H 0.00 0.00 0.00; O -0.95 -0.02 -0.17; Ga -1.24 -0.05 -2.01; O 1.06 -2.13 0.08; Ga 1.24 -1.20 1.70; Ga -1.88 -0.99 1.18; O -0.47 -0.85 2.33; O 2.01 0.44 1.64; O 0.20 0.79 -2.78; Zn 0.13 2.75 0.91; Ga 1.65 1.47 -1.89; O -1.04 -1.88 -2.18; O -1.67 2.59 0.28; O 1.26 2.82 -0.65; O 2.87 0.20 -1.30; Ga -0.42 -3.05 -0.87; O -1.59 -2.93 0.60; O -2.63 0.57 2.17; O -0.21 2.10 2.77", "imaginary_wavenumber_cm⁻¹": 334}, "end": {"hydrogen_is": "a hydroxyl", "hydrogen": [{"nearest_O_Å": 0.973, "next_O_Å": 2.13, "between_those_O_Å": 2.88, "nearest_O's_metals": "Ga at 1.90 Å (4 O), Ga at 1.92 Å (4 O)", "Bader_charge_e": 0.61}]}, "end_over_the_start_eV": {"r²SCAN": 0.48, "HSE06": 0.58, "DD-PBE0": 0.62, "HISS": 0.71, "HSE06, relaxed": 0.58}, "barrier_eV": {"r²SCAN": 0.81, "HSE06": 0.85, "DD-PBE0": 0.86, "HISS": 0.89, "HSE06, relaxed": 0.86}, "barrier's_range_across_methods": {"eV": 0.08, "percent_of_their_mean": 9}, "zero-point_change_eV": -0.01, "other_saddles_that_slow_it": [{"over_r²SCAN's_highest_eV": {"r²SCAN": -0.01, "HSE06": 0.04, "DD-PBE0": 0.1, "HISS": 0.21}, "imaginary_wavenumber_cm⁻¹": 714, "zero-point_change_eV": -0.13, "prefactor_THz": {"100 °C": 200.0, "250 °C": 83.0, "400 °C": 55.0}}, {"over_r²SCAN's_highest_eV": {"r²SCAN": -0.07, "HSE06": 0.0, "DD-PBE0": 0.07, "HISS": 0.22}, "imaginary_wavenumber_cm⁻¹": 40, "zero-point_change_eV": -0.05, "prefactor_THz": {"100 °C": 41.0, "250 °C": 39.0, "400 °C": 40.0}}], "rates": {"100 °C": {"prefactor_THz": 31.0, "log10_of_the_rate_per_second": {"r²SCAN": 2.5, "HSE06": 1.6, "DD-PBE0": 0.8, "HISS": -1.4, "HSE06, relaxed": 1.6}, "range_in_decades": 3.8, "H's_rate_over_D's": 1.1}, "250 °C": {"prefactor_THz": 42.0, "log10_of_the_rate_per_second": {"r²SCAN": 5.6, "HSE06": 4.9, "DD-PBE0": 4.3, "HISS": 2.8, "HSE06, relaxed": 4.9}, "range_in_decades": 2.8, "H's_rate_over_D's": 1.2}, "400 °C": {"prefactor_THz": 52.0, "log10_of_the_rate_per_second": {"r²SCAN": 7.3, "HSE06": 6.7, "DD-PBE0": 6.2, "HISS": 5.1, "HSE06, relaxed": 6.7}, "range_in_decades": 2.2, "H's_rate_over_D's": 1.2}}, "notes": ["Its rates, and H's over D's (in r²SCAN), count the other saddles given too, while the barrier and the prefactor beside them are those of r²SCAN's highest alone. A height over it is from single points at both saddles, as the search left them, with spin tested only at a narrow gap. Relaxed HSE06 takes HSE06's."]}, {"hop": "the proton moves to another O", "saddles_on_the_way": 1, "H_moves_Å": [3.59], "film's_change": {"furthest_move": "Zn by 0.83 Å", "move_over_0.5_Å": "1 Zn", "bonds_broken": "1 Zn–O", "bonds_made": "2 Ga–O and 1 Zn–O"}, "saddle": {"its_unstable_mode_moves_most": "H", "hydrogen": [{"nearest_O_Å": 1.213, "next_O_Å": 1.27, "between_those_O_Å": 2.48, "nearest_O's_metals": "Ga at 1.86 Å (4 O), Ga at 1.87 Å (4 O)", "Bader_charge_e": 0.6}], "atoms_within_3.5_Å_of_the_moving_H_xyz": "H 0.00 0.00 0.00; O -0.25 -0.65 -0.99; O 0.33 0.76 0.96; Ga -0.46 2.14 -0.02; Ga 1.31 -1.68 -0.76; O -1.99 1.27 0.64; O 1.61 -1.53 1.04; Ga -0.75 0.36 -2.46; Ga -1.27 0.59 2.30; O -0.27 2.04 -1.80; Zn 2.20 0.42 1.72; Ga 0.20 -2.33 2.06; O 2.56 -0.91 -1.83; O -1.61 -2.50 1.51; O -0.54 -0.88 3.19", "imaginary_wavenumber_cm⁻¹": 945}, "end": {"hydrogen_is": "a hydroxyl", "hydrogen": [{"nearest_O_Å": 0.971, "next_O_Å": 2.45, "between_those_O_Å": 3.36, "nearest_O's_metals": "Ga at 1.88 Å (4 O), Ga at 1.95 Å (4 O)", "Bader_charge_e": 0.63}]}, "end_over_the_start_eV": {"r²SCAN": 0.05, "HSE06": 0.12, "DD-PBE0": 0.16, "HISS": 0.26, "HSE06, relaxed": 0.12}, "barrier_eV": {"r²SCAN": 0.95, "HSE06": 1.05, "DD-PBE0": 1.11, "HISS": 1.22, "HSE06, relaxed": 1.04}, "barrier's_range_across_methods": {"eV": 0.27, "percent_of_their_mean": 25}, "zero-point_change_eV": -0.15, "rates": {"100 °C": {"prefactor_THz": 6600.0, "log10_of_the_rate_per_second": {"r²SCAN": 3.0, "HSE06": 1.6, "DD-PBE0": 0.9, "HISS": -0.7, "HSE06, relaxed": 1.7}, "range_in_decades": 3.7, "H's_rate_over_D's": 3.4}, "250 °C": {"prefactor_THz": 2100.0, "log10_of_the_rate_per_second": {"r²SCAN": 6.2, "HSE06": 5.2, "DD-PBE0": 4.6, "HISS": 3.5, "HSE06, relaxed": 5.3}, "range_in_decades": 2.6, "H's_rate_over_D's": 2.3}, "400 °C": {"prefactor_THz": 1200.0, "log10_of_the_rate_per_second": {"r²SCAN": 8.0, "HSE06": 7.2, "DD-PBE0": 6.8, "HISS": 5.9, "HSE06, relaxed": 7.3}, "range_in_decades": 2.1, "H's_rate_over_D's": 1.9}}, "notes": ["Its prefactor is unusually large, as the modes are much softer at the saddle. The harmonic rate may be too high."]}]}, {"charge": "−1", "start": {"hydrogen_is": "H on metal", "hydrogen": [{"nearest_O_Å": 2.396, "its_metals": "Ga at 1.55 Å (3 O), Ga at 2.04 Å (4 O)", "Bader_charge_e": -0.37}]}, "search": "42 relaxations at neighbouring places, 21 NEBs and 24 saddles", "ionising": "It can give electrons to the conduction band, as it becomes a hydroxyl. In r²SCAN the lowest such way found has its top 1.12 eV over the start. That is only an upper bound, and has no rate, since the band lies well over its true edge at this k-point.", "hops": [{"hop": "H moves among the metals", "saddles_on_the_way": 2, "at_the_highest": "a rearrangement on the way", "H_moves_Å": [3.08], "film's_change": {"furthest_move": "O by 1.22 Å", "move_over_0.5_Å": "8 O, 2 Zn and 1 Ga", "bonds_broken": "4 Ga–O and 1 Zn–O", "bonds_made": "5 Ga–O and 4 Zn–O"}, "saddle": {"its_unstable_mode_moves_most": "O", "hydrogen": [{"nearest_O_Å": 2.469, "its_metals": "Ga at 1.53 Å (3 O)", "Bader_charge_e": -0.34}], "moving_O's_metals": "Ga at 1.83 Å (4 O), Ga at 1.86 Å (5 O)", "atoms_within_3.5_Å_of_the_moving_O_xyz": "O 0.00 0.00 0.00; Ga 1.49 0.92 0.53; Ga -0.88 1.22 -1.08; Zn -1.59 -1.42 1.40; H 2.28 -0.92 -0.73; O -0.07 -0.11 -2.70; O 0.91 2.57 -0.15; Ga 1.63 -0.76 -2.11; O -1.62 2.24 0.47; O 0.98 1.58 2.20; O 0.17 -2.92 -0.51; O -2.56 -1.70 -0.22; O -0.87 -0.64 3.00; O -2.60 0.70 -1.78; Ga -0.21 2.92 1.51; O 3.31 0.81 0.70; Ga 0.71 0.24 3.40; Ga -1.55 -2.89 -1.20", "imaginary_wavenumber_cm⁻¹": 71}, "end": {"hydrogen_is": "H on metal", "hydrogen": [{"nearest_O_Å": 2.725, "its_metals": "Ga at 1.55 Å (3 O)", "Bader_charge_e": -0.37}]}, "end_over_the_start_eV": {"r²SCAN": 0.06, "HSE06": 0.09, "DD-PBE0": 0.07, "HISS": 0.07, "HSE06, relaxed": 0.09}, "barrier_eV": {"r²SCAN": 0.43, "HSE06": 0.47, "DD-PBE0": 0.5, "HISS": 0.57, "HSE06, relaxed": 0.47}, "barrier's_range_across_methods": {"eV": 0.14, "percent_of_their_mean": 29}, "repeats": [{"method": "Exact exchange with RPA correlation in our DFT code, on r²SCAN's orbitals, with a screening cutoff of 200 eV and at the same k-point and structures. The program warns of so coarse a mesh, but in one InGaZnO₄ cell a 2×2×2 one moved a level and two barriers by under 0.01 eV (about 1% of a barrier).", "barrier_eV": 0.4}], "zero-point_change_eV": -0.04, "other_saddles_that_slow_it": [{"over_r²SCAN's_highest_eV": {"r²SCAN": -0.03, "HSE06": -0.01, "DD-PBE0": -0.03, "HISS": 0.01}, "imaginary_wavenumber_cm⁻¹": 138, "zero-point_change_eV": -0.04, "prefactor_THz": {"100 °C": 1.3, "250 °C": 0.93, "400 °C": 0.79}}], "rates": {"100 °C": {"prefactor_THz": 5.9, "log10_of_the_rate_per_second": {"r²SCAN": 6.5, "HSE06": 5.7, "DD-PBE0": 5.6, "HISS": 4.2, "HSE06, relaxed": 5.7}, "range_in_decades": 2.3, "H's_rate_over_D's": 1.3}, "250 °C": {"prefactor_THz": 4.9, "log10_of_the_rate_per_second": {"r²SCAN": 8.0, "HSE06": 7.4, "DD-PBE0": 7.3, "HISS": 6.3, "HSE06, relaxed": 7.4}, "range_in_decades": 1.7, "H's_rate_over_D's": 1.2}, "400 °C": {"prefactor_THz": 4.5, "log10_of_the_rate_per_second": {"r²SCAN": 8.8, "HSE06": 8.3, "DD-PBE0": 8.3, "HISS": 7.5, "HSE06, relaxed": 8.3}, "range_in_decades": 1.3, "H's_rate_over_D's": 1.2}}, "notes": ["Its rates, and H's over D's (in r²SCAN), count the other saddle given too, while the barrier and the prefactor beside them are those of r²SCAN's highest alone. A height over it is from single points at both saddles, as the search left them, with spin tested only at a narrow gap. Relaxed HSE06 takes HSE06's."]}, {"hop": "from H on metal to a hydroxyl", "saddles_on_the_way": 1, "H_moves_Å": [2.42], "film's_change": {"furthest_move": "O by 0.52 Å", "move_over_0.5_Å": "1 O", "bonds_made": "1 Ga–O"}, "saddle": {"its_unstable_mode_moves_most": "H", "hydrogen": [{"nearest_O_Å": 1.352, "next_O_Å": 2.47, "between_those_O_Å": 2.82, "nearest_O's_metals": "Ga at 1.98 Å (6 O), Ga at 1.99 Å (4 O), Zn at 2.00 Å (4 O)", "its_metals": "Ga at 1.73 Å (3 O), Ga at 1.94 Å (4 O)", "Bader_charge_e": 0.05}], "atoms_within_3.5_Å_of_the_moving_H_xyz": "H 0.00 0.00 0.00; O -1.03 0.60 0.64; Ga 0.87 0.02 -1.49; Ga 0.68 1.57 0.92; O -0.92 0.72 -2.17; O -0.83 -2.32 0.22; Ga -1.64 1.92 -0.69; O 0.06 2.82 -0.28; O 0.48 -1.57 -2.43; Zn -2.39 -0.31 1.79; O 2.49 1.50 1.19; Zn 0.48 -3.06 -1.15; O 2.06 0.98 -2.56; Ga -2.52 -2.27 -0.57; O 0.15 2.34 2.52", "imaginary_wavenumber_cm⁻¹": 1222}, "end": {"hydrogen_is": "a hydroxyl", "hydrogen": [{"nearest_O_Å": 0.975, "next_O_Å": 1.9, "between_those_O_Å": 2.79, "nearest_O's_metals": "Ga at 1.98 Å (6 O), Zn at 2.00 Å (4 O)", "Bader_charge_e": 0.59}], "trapped_electrons": {"of_the_highest_filled_level": "Ga with 3 O has 21% (and gains 0.67 e), Ga with 3 O has 17% (and gains 0.52 e)", "closest_of_those_metals": "Ga–Ga at 2.45 Å, against 3.13 in the perfect film"}}, "end_over_the_start_eV": {"r²SCAN": -0.28, "HSE06": -0.29, "DD-PBE0": -0.26, "HISS": -0.2, "HSE06, relaxed": -0.29}, "barrier_eV": {"r²SCAN": 1.12, "HSE06": 1.18, "DD-PBE0": 1.25, "HISS": 1.39, "HSE06, relaxed": 1.18}, "barrier's_range_across_methods": {"eV": 0.27, "percent_of_their_mean": 22}, "zero-point_change_eV": -0.08, "rates": {"100 °C": {"prefactor_THz": 210.0, "log10_of_the_rate_per_second": {"r²SCAN": -0.8, "HSE06": -1.6, "DD-PBE0": -2.6, "HISS": -4.5, "HSE06, relaxed": -1.6}, "range_in_decades": 3.7, "H's_rate_over_D's": 3.7}, "250 °C": {"prefactor_THz": 67.0, "log10_of_the_rate_per_second": {"r²SCAN": 3.0, "HSE06": 2.5, "DD-PBE0": 1.8, "HISS": 0.4, "HSE06, relaxed": 2.5}, "range_in_decades": 2.6, "H's_rate_over_D's": 2.2}, "400 °C": {"prefactor_THz": 43.0, "log10_of_the_rate_per_second": {"r²SCAN": 5.3, "HSE06": 4.8, "DD-PBE0": 4.3, "HISS": 3.2, "HSE06, relaxed": 4.8}, "range_in_decades": 2.0, "H's_rate_over_D's": 1.9}}}]}], "note_on_the_runs": "A run of rough relaxations has up to four, with the time of all and the steps of the longest.", "run_times": ["rough r²SCAN relaxations of a search, in our DFT code, 17 runs (175 atoms): 264 to 1,539 s each on 4 vCPUs (AMD EPYC, Intel Xeon).", "rough r²SCAN bands, with their saddles and descents, in our DFT code, 49 runs (175 atoms): 222 to 4,945 s each on 4 vCPUs (AMD EPYC, Intel Xeon).", "r²SCAN saddle search and single point, in our DFT code, 6 runs (175 atoms): 237 to 1,124 s each on 8 vCPUs (AMD EPYC, Intel Xeon).", "single points in HSE06, DD-PBE0, HISS, with the search for lower states, in our DFT code, 10 runs (175 atoms): 38 to 55 s each on one H100.", "HSE06 saddle search and single point, in our DFT code, 5 runs (175 atoms): 28 to 43 s each on one H100.", "r²SCAN relaxation and single point, in our DFT code, 5 runs (175 atoms): 167 to 496 s each on 8 vCPUs (AMD EPYC, Intel Xeon).", "HSE06 relaxation and single point, in our DFT code, 5 runs (175 atoms): 21 to 27 s each on one H100.", "the whole cell's rough r²SCAN force constants, by finite differences, in our DFT code, 10 runs (175 atoms): 169 to 233 s each on one H100.", "single point with r²SCAN, then the RPA, in our DFT code, 4 runs (175 atoms): 86 to 92 s each on one H100.", "single points in r²SCAN, HSE06, DD-PBE0, HISS, with the search for lower states, in our DFT code, 5 runs (175 atoms): 42 to 63 s each on one H100."]}